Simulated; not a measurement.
{"formula": "LaMn2Si2", "space_group": "Imma", "property": "magnetic ordering temperature, exchange couplings and magnons", "method": {"name": "r²SCAN linear response, with a classical Monte Carlo", "program": "The DFT code and UppASD 6.0.2"}, "notes": ["These values belong to the calculated collinear order, which may well not be the real one, and another order would have others.", "The spins are turned slightly, with all the electrons free to relax, and the energy is mapped on E = −Σ J e·e over pairs of unit vectors, so a positive J favours parallel spins.", "The model leaves out anisotropy, which can hold a collinear order against a small gain.", "The Curie–Weiss temperature is much rougher than an ordering temperature, and can have the wrong sign where couplings compete.", "A coupling's neighbours are the number of such pairs that an atom of its first site has, on average.", "An element's sites are numbered as they come in the structure.", "The remaining notes are on the crystal's structure and ground state.", "r²SCAN can give a metal moments that are too large, or that the real one lacks, and can choose the wrong order.", "r²SCAN's large moments on Mn made several metals' volumes over 5% too large in our tests."], "caution": "Some of these results are doubtful; see the notes after them.", "values": {"neel_temperature_K": null, "mean_field_temperature_K": null, "curie_weiss_temperature_K": -1920, "model_keeps_the_order": false, "magnon_bandwidth_meV": null, "mean_spins_with_what_they_induce_μB": {"Mn1": 3.57, "Mn2": 3.67}, "chief_couplings": [{"pair": "Mn1–Mn2", "distance_Å": 2.65, "neighbours": 2, "spins": "opposed", "J_meV": -23.2}, {"pair": "Mn1–Mn2", "distance_Å": 2.98, "neighbours": 4, "spins": "parallel", "J_meV": -79.7}, {"pair": "Mn1–Mn2", "distance_Å": 5.01, "neighbours": 4, "spins": "opposed", "J_meV": -17.2}, {"pair": "Mn1–Mn2", "distance_Å": 10.12, "neighbours": 4, "spins": "parallel", "J_meV": -1.3}, {"pair": "Mn1–Mn1", "distance_Å": 2.66, "neighbours": 2, "spins": "opposed", "J_meV": -29.7}, {"pair": "Mn1–Mn1", "distance_Å": 4.16, "neighbours": 2, "spins": "parallel", "J_meV": 6.4}, {"pair": "Mn1–Mn1", "distance_Å": 4.25, "neighbours": 2, "spins": "parallel", "J_meV": -52.5}, {"pair": "Mn1–Mn1", "distance_Å": 4.94, "neighbours": 4, "spins": "opposed", "J_meV": -14.9}, {"pair": "Mn2–Mn2", "distance_Å": 2.7, "neighbours": 2, "spins": "opposed", "J_meV": -14.8}, {"pair": "Mn2–Mn2", "distance_Å": 4.16, "neighbours": 2, "spins": "parallel", "J_meV": -51.5}]}, "measured": ["Measured on LaMn2Si2 (I4/mmm): Curie-Weiss temperature 310 K."], "structure": {"cell": {"a": 4.165, "b": 4.251, "c": 21.214}, "sites": [["La", "4e", 0, 0.25, 0.1675], ["Mn", "4e", 0, 0.25, 0.4622], ["Mn", "4e", 0, 0.25, 0.9609], ["Si", "4e", 0, 0.25, 0.6058], ["Si", "4e", 0, 0.25, 0.7214]], "relaxed_in": "r²SCAN", "starting_structure": "a guess, made by putting other elements into another crystal's structure, and relaxing or resizing it with learned potentials"}, "ground_state": {"method": "r²SCAN", "program": "dft", "energy_above_hull_meV_per_atom": 122, "magnetic_order": "antiferromagnetic"}, "notes_on_the_results": {"notes": ["In this calculation it is a metal.", "All of one atom's couplings add up to: Mn1 −75.2, Mn2 −128 meV. In such a sum each counts as positive where it favours this order. The model fades them out between 12 and 24 Å, and each sum is of the faded ones, though the chief couplings are given whole. Couplings that aren't listed change these sums markedly. In the model, parallel spins lie 198 meV per spin above this order, with the structure held.", "Cooled in UppASD, the model ends in another collinear order, 200 meV per spin below this order. In that state the Mn1–Mn2 pairs at 2.98 Å that are parallel in this order have a mean cosine of −1.00, and the Mn1–Mn1 pairs at 4.94 Å that are opposed in this order have a mean cosine of +1.00.", "In a classical Monte Carlo (UppASD) the cooled state orders at 691 K, against 1140 K in mean field. Since that state isn't the collinear order that was calculated, neither of its temperatures is given as a value. Couplings from small turns may not hold so far from the calculated order, so they suggest only that turning some spins would lower it.", "The response is on a k-mesh of 240 points, with a smearing of 0.1 eV.", "A metal's distant couplings converge slowly. In our test on 142 metals of up to 16 atoms, by the force theorem, a k-mesh 1.5 times as fine, with the couplings faded out by 36 Å, changed the mean-field temperature by a median 1%. It changed those stiffnesses and magnon speeds that we would give as values by a median 3%, and one in ten by over 14%, and it reversed the order's stability against small turns in 9 of the metals.", "The remaining notes are on the crystal's structure and ground state.", "The crystal lies 122 meV per atom above another structure of this formula, a measured one (COD 1539057) in space group I4/mmm.", "Against the structure on which the magnetic orders were first compared, the lowest one's relaxation strains the crystal by up to 1.7% and shifts atoms by up to 0.08 Å."]}, "run_times": {"this_property": ["r²SCAN single point (20 atoms, 40 k-points, spin-polarised, light settings): 32 s on 4 vCPUs (Intel Xeon).", "r²SCAN single point with exchange couplings (20 atoms, 240 k-points, spin-polarised): 31 min on 16 vCPUs (Intel Xeon).", "UppASD, classical Heisenberg Monte Carlo temperature scan with the model's ground state (8 spins and 4,960 couplings per cell, supercells of some thousands of spins): 11 min on 4 vCPUs (AMD EPYC).", "Together these used 8.9 vCPU-hours."]}}